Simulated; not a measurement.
{"title": "First ligand exchange, on α-cristobalite SiO₂(101) with 4.9 single silanols per nm²: Hf(MeCp)₂Me(OMe) binds at O–H and loses Me as CH₄", "sort": "first ligand exchange", "process": "Steps of this sort occur in a precursor's half-cycle of atomic layer deposition. These molecules and this surface are one of many combinations that were calculated for comparison, and need not be a working process.", "equation": "O–H* + Hf(MeCp)₂Me(OMe) → O–Hf(MeCp)₂(OMe)* + CH₄", "notation": "A star marks what is bound to the surface. MeCp is methylcyclopentadienyl, Me is methyl and OMe is methoxo.", "surface": "α-cristobalite SiO₂(101) with 4.9 single silanols per nm²", "molecules": ["Hf(MeCp)₂Me(OMe), methoxo(methyl)bis(methylcyclopentadienyl)hafnium", "CH₄, methane"], "series": [{"series": "on several surfaces: Hf(MeCp)₂Me(OMe) binds at X–H and loses Me as CH₄", "what_changes": "the surface", "here": "α-cristobalite SiO₂(101) with 4.9 single silanols per nm²"}, {"series": "on α-cristobalite SiO₂(101) with 4.9 single silanols per nm²: M(MeCp)₂Me(OMe) binds at O–H and loses Me as CH₄", "what_changes": "the central atom M", "here": "Hf"}, {"series": "on α-cristobalite SiO₂(101) with 4.9 single silanols per nm²: a precursor of Hf binds at O–H and loses Me as CH₄", "what_changes": "the rest of the precursor", "here": "Hf(MeCp)₂Me(OMe)"}, {"series": "on α-cristobalite SiO₂(101) with 4.9 single silanols per nm²: Hf(MeCp)₂Me(OMe) binds at O–H and loses L as HL", "what_changes": "which ligand L reacts", "here": "Me"}], "method": {"slab": "The slab was cut from the bulk crystal, with two sheets of tetrahedra. Its lowest layers are held at the bulk's places, and their cut bonds are capped with H. Its top was annealed with the learned potential PET-MAD-S 1.6, and r²SCAN+rVV10 then chose among several forms. The cell has r²SCAN+rVV10's own lattice constants. For this record DFT relaxed all but the 40 held atoms of the slab's 112 (Si₃₂H₁₆O₆₄), in a periodic cell of 12.86 by 12.86 Å at 99° (1.63 nm²) that is 27.5 Å high.", "dft": "Plane-wave PAW DFT in our DFT code, with a cutoff of 540 eV (around which the plane waves fade out), the Γ point alone, Gaussian smearing of 0.01 eV and a dipole correction. Each gas is one molecule in a box, at the same cutoff. Structures were converged on r²SCAN+rVV10's own forces, to 0.03 eV/Å unless a doubt says otherwise, by our optimiser, in which a learned potential only chooses the next point. Each energy is then a single point with a search for lower electronic states, magnetic ones included. The values in HSE06-D3(BJ), rev-vdW-DF2, RPBE and ωB97M-V are such single points on r²SCAN+rVV10's structures, and not those methods' own minima or saddles. RPBE has no dispersion term, so can put a state that dispersion binds, as it does a large adsorbed molecule, far too high.", "search": "Paths were searched with the potential PET-MAD (PET-MAD-S 1.6, learned from r²SCAN without spin), with D3(BJ) added. From 8 choices of reacting atoms it relaxed 213 poses with the bonds half made, tried to climb from 32 of them to saddles, and drove the bonds from 20 other starts, and found 43 paths, repeats included. The choices were of these sorts: at an OH bonded to one Si, with that group's own hydrogen; at an OH bonded to one Si, with the proton of a neighbour, an OH bonded to one Si; at an OH bonded to one Si, with that group's own hydrogen, from a start that also touches an OH bonded to one Si. A second learned potential made 188 further searches for saddles and relaxed 200 poses of the adsorbed gas. 9 of the lowest paths were then tried in DFT. The record gives one that runs downhill from the gas if there is one, and otherwise the lowest, preferring those without side reactions. Each saddle has a negative curvature in DFT, and was followed down on both sides. A lower path, or another reaction altogether, may exist. Any barrier between the gas and the path's start wasn't searched for in DFT.", "zero_point_terms": "They are harmonic, from the vibrations of 8 atoms at and around the reacting bonds, with all the others held. Each is for r²SCAN+rVV10's own states, and needn't suit a method whose value is between others. None is given for a value whose free molecule isn't wholly among those atoms.", "warnings": "The optimiser's points go through the program's interface for dynamics, which can warn of a trajectory's energy whenever the search jumps to an unrelated structure. A real change of electronic state at a given structure shows against its single point, and is then listed as a doubt."}, "known_errors": ["This sort of step missed our check against measurements. Against 4 measured apparent activation energies, of silanes with silica's OH and of water with Al–CH₃, with zero-point terms added, r²SCAN+rVV10 was off by 0.27 eV on average (31% of their mean size), and too low in 2. On the same structures the error was 0.26 eV (30%) in HSE06-D3(BJ), 0.28 eV (33%) in rev-vdW-DF2, 0.48 eV (56%) in RPBE. Of 5 differences over 0.3 eV between those cases, r²SCAN+rVV10 had the right sign in 3, and was off by 0.45 eV (55%) on average. One reference was measured in supercritical CO₂, and one is our slope through two measured rates. No barrier of a metal precursor, or on a nitride, was checked. As a rough test of energies, one molecule's ligand exchanges in r²SCAN+rVV10 released this share of a whole cycle's measured heat, which includes the film's condensation: 72% for Al₂O₃.", "In 97 random steps of this kind, searched with one potential, a second search with twice the tries found a path more than 0.1 eV lower, or one with no barrier, in 16, where barriers averaged 0.9 eV. Three slower ones hadn't ended, and neither search can find a mechanism that wasn't among its routes.", "On our structures, mostly of non-metals, VASP's single points repeated 133 of r²SCAN+rVV10's barriers to 0.008 eV on average (1% of their mean size), and 159 reaction energies to 0.012 eV (1%). A finer k-mesh moved such values by under 0.01 eV on average (under 1%), and by 0.17 eV at most.", "Energies are electronic ones, extrapolated to no smearing, with no zero-point, thermal or entropy terms and no spin–orbit coupling. They hold for this slab and coverage, and the slab's size wasn't varied for this case."], "doubts": ["Some of these results are doubtful; see the notes after them."], "reacting_bonds": {"site_and_mechanism": "at an OH bonded to one Si, with that group's own hydrogen", "bonds_to_form": ["H102–C140", "Hf113–O98"], "bonds_to_break": ["O98–H102", "Hf113–C140"]}, "outcome": "One saddle was found on the path.", "values": [{"quantity": "barrier", "definition": "The energy of the saddle less that of the adsorbed complex. The path itself starts 0.44 eV above the latter, and no barrier between those two was calculated.", "eV": {"r²SCAN+rVV10": 1.02, "HSE06-D3(BJ)": 1.1, "rev-vdW-DF2": 0.94, "RPBE": 0.94, "ωB97M-V": 1.15}, "agreement": "The slab's 4 methods with dispersion span 0.21 eV, or 21% of r²SCAN+rVV10's value.", "zero_point_term_to_add_eV": {"r²SCAN+rVV10": -0.12}}, {"quantity": "saddle's energy from the gas", "definition": "The energy of the saddle less that of the reactants apart. It's negative where the saddle lies below the gas's level.", "eV": {"r²SCAN+rVV10": -0.18, "HSE06-D3(BJ)": -0.19, "rev-vdW-DF2": -0.1, "RPBE": 1.21, "ωB97M-V": -0.1}, "agreement": "The slab's 4 methods with dispersion agree on the sign, and span 0.09 eV, or 50% of r²SCAN+rVV10's value. RPBE, without dispersion, has the opposite sign to r²SCAN+rVV10."}, {"quantity": "reverse barrier", "definition": "The energy of the saddle less that of the path's end.", "eV": {"r²SCAN+rVV10": 2.41, "HSE06-D3(BJ)": 2.48, "rev-vdW-DF2": 2.27, "RPBE": 2.29, "ωB97M-V": 2.53}, "agreement": "The slab's 4 methods with dispersion span 0.26 eV, or 11% of r²SCAN+rVV10's value.", "zero_point_term_to_add_eV": {"r²SCAN+rVV10": -0.13}}, {"quantity": "largest rise", "definition": "Each method's own largest rise from one state to a later one, between the reactants and the products, among the states that it calculated. In r²SCAN+rVV10 it's from the adsorbed complex to the saddle.", "eV": {"r²SCAN+rVV10": 1.02, "HSE06-D3(BJ)": 1.1, "rev-vdW-DF2": 0.94, "RPBE": 1.21, "ωB97M-V": 1.15}, "agreement": "The slab's 4 methods with dispersion span 0.21 eV, or 21% of r²SCAN+rVV10's value.", "zero_point_term_to_add_eV": {"r²SCAN+rVV10": -0.12}}, {"quantity": "adsorption energy", "definition": "The energy of the adsorbed complex less that of the reactants apart. It's negative where the gas binds, before it reacts. Only places near the reacting sites were searched.", "eV": {"r²SCAN+rVV10": -1.2, "HSE06-D3(BJ)": -1.29, "rev-vdW-DF2": -1.04, "RPBE": 0.27, "ωB97M-V": -1.25}, "agreement": "The slab's 4 methods with dispersion agree on the sign, and span 0.25 eV, or 21% of r²SCAN+rVV10's value. RPBE, without dispersion, has the opposite sign to r²SCAN+rVV10."}, {"quantity": "reaction energy", "definition": "The energy of the products apart less that of the reactants apart. It's negative where the step releases energy. The surface after was relaxed from this path's end, and may not be in its lowest form.", "eV": {"r²SCAN+rVV10": -2.55, "HSE06-D3(BJ)": -2.63, "rev-vdW-DF2": -2.38, "RPBE": -1.38, "ωB97M-V": -2.58}, "agreement": "The slab's 4 methods with dispersion agree on the sign, and span 0.25 eV, or 10% of r²SCAN+rVV10's value. RPBE, without dispersion, has the same sign as r²SCAN+rVV10."}, {"quantity": "reaction energy to the lowest product found", "definition": "The same equation's energy, to the lowest product of a separate search over sites and conformers, which a learned potential proposed and DFT relaxed. No path to that product was calculated. This case's series take this value. Its route or site, before it relaxed: at an OH bonded to one Si, with that group's own hydrogen, from a start that also touches an OH bonded to one Si. In it O98 is bonded to H102 and Si74; O105 is bonded to Si81 and Hf113.", "eV": {"r²SCAN+rVV10": -2.66, "HSE06-D3(BJ)": -2.69, "rev-vdW-DF2": -2.48, "RPBE": -1.41, "ωB97M-V": -2.7}, "agreement": "The slab's 4 methods with dispersion agree on the sign, and span 0.22 eV, or 8% of r²SCAN+rVV10's value. RPBE, without dispersion, has the same sign as r²SCAN+rVV10."}, {"quantity": "reaction energy before anything leaves", "definition": "The energy of the path's end less that of the reactants apart.", "eV": {"r²SCAN+rVV10": -2.59, "HSE06-D3(BJ)": -2.66, "rev-vdW-DF2": -2.38, "RPBE": -1.09, "ωB97M-V": -2.63}, "agreement": "The slab's 4 methods with dispersion agree on the sign, and span 0.28 eV, or 11% of r²SCAN+rVV10's value. RPBE, without dispersion, has the same sign as r²SCAN+rVV10."}, {"quantity": "desorption energy of what leaves", "definition": "The energy of the products apart less that of the path's end. It includes the surface's relaxation afterwards, and no barrier to it was searched for.", "eV": {"r²SCAN+rVV10": 0.04, "HSE06-D3(BJ)": 0.03, "rev-vdW-DF2": 0.0, "RPBE": -0.3, "ωB97M-V": 0.05}, "agreement": "The slab's 4 methods with dispersion span 0.05 eV. RPBE, without dispersion, has the opposite sign to r²SCAN+rVV10.", "zero_point_term_to_add_eV": {"r²SCAN+rVV10": -0.04}}], "rate_constants": {"about": "log₁₀ of rates in s⁻¹ over one saddle at one site, by harmonic transition-state theory. Each takes its method's energies, and r²SCAN+rVV10's quantum vibrations of the atoms that the zero-point terms cover, with those under 50 cm⁻¹ raised to that. The spread is that of the methods with dispersion. It isn't the whole error, since tunnelling, other paths, anharmonic motion and the other atoms' entropy are left out. None is given where a barrier is too low for the theory, or from a molecule that the method binds by under 3kT. They haven't been checked against measurements, and aren't rates of growth or etching.", "tables": [{"of": "From the adsorbed complex over the saddle. The molecule can desorb instead, so this doesn't rank gases by how readily they react.", "rates": [{"celsius": 100, "log10_per_second": {"r²SCAN+rVV10": 0.4, "HSE06-D3(BJ)": -0.7, "rev-vdW-DF2": 1.5, "RPBE": null, "ωB97M-V": -1.3}, "spread_in_decades": 2.8}, {"celsius": 200, "log10_per_second": {"r²SCAN+rVV10": 3.0, "HSE06-D3(BJ)": 2.1, "rev-vdW-DF2": 3.9, "RPBE": null, "ωB97M-V": 1.6}, "spread_in_decades": 2.3}, {"celsius": 300, "log10_per_second": {"r²SCAN+rVV10": 4.7, "HSE06-D3(BJ)": 4.0, "rev-vdW-DF2": 5.4, "RPBE": null, "ωB97M-V": 3.6}, "spread_in_decades": 1.8}, {"celsius": 400, "log10_per_second": {"r²SCAN+rVV10": 5.9, "HSE06-D3(BJ)": 5.2, "rev-vdW-DF2": 6.5, "RPBE": null, "ωB97M-V": 4.9}, "spread_in_decades": 1.6}]}]}, "states": {"about": "All of these are r²SCAN+rVV10's, unless a key names another method. An atom's number is its place in the cell, and a bonded neighbour is any atom within about 1.3 times the sum of the covalent radii, which at a saddle can be a mere contact. Energies count from the surface before the step, with any arriving gas far away. An imaginary wavenumber is from DFT's curvature along a direction that the optimiser's model gave, so its size is a lower limit. Stiff vibrations are the harmonic ones above 1300 cm⁻¹, of the atoms around the reacting bonds alone. A slab's gap and edges are those of the whole thin slab at its k-points, surface states and underside included, so they aren't the material's own. Where a molecule has no bound empty level, its LUMO is a state of its box. The dipole is the whole cell's, and is positive where its positive end is on top.", "in_order": [{"state": "the surface before the step", "is": "a minimum", "lengths_Å": {"O98–H102": 0.97}, "stiff_vibrations_per_cm": [3731], "bonded_neighbours_Å": {"O98": "H102 0.97, Si74 1.63", "H102": "O98 0.97"}, "bader_charges_e": {"O98": -1.46, "H102": 0.62}, "gap_eV": {"r²SCAN+rVV10": 6.72, "HSE06-D3(BJ)": 7.77}, "band_edges_from_the_vacuum_eV": {"r²SCAN+rVV10": {"highest_filled": -8.31, "lowest_empty": -1.59}, "HSE06-D3(BJ)": {"highest_filled": -9.17, "lowest_empty": -1.4}}, "dipole_e_Å": -0.08}, {"state": "the arriving gas", "is": "a molecule of HfC₁₄H₂₀O", "lengths_Å": {"Hf113–C140": 2.26}, "stiff_vibrations_per_cm": [1444, 1447, 2994, 3063, 3070], "bonded_neighbours_Å": {"Hf113": "O145 1.93, 11 C at 2.26 to 2.56", "C140": "H142 1.09, H143 1.09, H141 1.10, Hf113 2.26"}, "bader_charges_e": {"Hf113": 2.27, "C140": -0.44}, "homo_lumo_gap_eV": {"r²SCAN+rVV10": 4.43, "HSE06-D3(BJ)": 5.23}}, {"state": "the adsorbed complex", "is": "a minimum off the path, the lowest that was found with the gas whole, which may lie at another site", "energy_eV": -1.2, "lengths_Å": {"Hf113–C140": 2.25, "O145–H103": 1.63, "C119–H110": 2.25}, "stiff_vibrations_per_cm": [1442, 1446, 2989, 3061, 3071, 3805], "bonded_neighbours_Å": {"H103": "O99 1.00", "H110": "O106 0.97", "Hf113": "O145 2.01, 11 C at 2.25 to 2.55", "C119": "H126 1.08, C118 1.42, C114 1.42, Hf113 2.49", "C140": "H143 1.09, H142 1.09, H141 1.10, Hf113 2.25", "O145": "C144 1.42, Hf113 2.01"}, "bader_charges_e": {"H103": 0.66, "H110": 0.63, "Hf113": 2.26, "C119": -0.22, "C140": -0.44, "O145": -1.22, "sum over the atoms from the gas": 0.07}, "gap_eV": {"r²SCAN+rVV10": 4.29, "HSE06-D3(BJ)": 5.11}, "dipole_e_Å": 0.24}, {"state": "the path's start", "is": "a minimum", "energy_eV": -0.76, "lengths_Å": {"H102–C140": 2.48, "Hf113–O98": 4.04, "O98–H102": 0.97, "Hf113–C140": 2.27}}, {"state": "the saddle", "is": "a saddle", "energy_eV": -0.18, "lengths_Å": {"H102–C140": 1.35, "Hf113–O98": 3.38, "O98–H102": 1.29, "Hf113–C140": 2.39}, "angles_deg": {"O98–H102–C140": 162, "Hf113–C140–H102": 77, "H102–O98–Hf113": 36, "C140–Hf113–O98": 50}, "imaginary_wavenumber_per_cm": 1058, "stiff_vibrations_per_cm": [1331, 1375, 1462, 1532, 3000, 3081, 3084], "bonded_neighbours_Å": {"O98": "Si74 1.59", "H102": "C140 1.35", "Hf113": "O145 1.95, 11 C at 2.39 to 2.55", "C140": "H143 1.09, H141 1.09, H142 1.10, H102 1.35, Hf113 2.39"}, "bader_charges_e": {"O98": -1.54, "H102": 0.45, "Hf113": 2.31, "C140": -0.53}, "gap_eV": {"r²SCAN+rVV10": 4.0, "HSE06-D3(BJ)": 4.84}, "dipole_e_Å": 0.79}, {"state": "the path's end", "is": "a minimum", "energy_eV": -2.59, "lengths_Å": {"H102–C140": 1.09, "Hf113–O98": 1.99, "O98–H102": 4.16, "Hf113–C140": 5.17}, "bonded_neighbours_Å": {"O98": "Si74 1.60, Hf113 1.99", "H102": "C140 1.09", "Hf113": "O145 1.98, O98 1.99, 10 C at 2.48 to 2.58", "C140": "H143 1.09, H142 1.09, H141 1.09, H102 1.09"}, "bader_charges_e": {"O98": -1.52, "H102": -0.01, "Hf113": 2.41, "C140": -0.02}, "gap_eV": {"r²SCAN+rVV10": 4.1, "HSE06-D3(BJ)": 4.92}, "dipole_e_Å": 0.79}, {"state": "the surface after the step", "is": "a minimum", "lengths_Å": {"Hf113–O98": 1.97}, "bonded_neighbours_Å": {"O98": "Si74 1.60, Hf113 1.97", "Hf113": "O98 1.97, O145 2.02, 10 C at 2.48 to 2.60"}, "bader_charges_e": {"O98": -1.52, "Hf113": 2.4}, "gap_eV": {"r²SCAN+rVV10": 4.01, "HSE06-D3(BJ)": 4.83}, "band_edges_from_the_vacuum_eV": {"r²SCAN+rVV10": {"highest_filled": -5.36, "lowest_empty": -1.35}, "HSE06-D3(BJ)": {"highest_filled": -5.79, "lowest_empty": -0.97}}, "dipole_e_Å": 0.86}, {"state": "the leaving gas", "is": "a molecule of CH₄", "lengths_Å": {"H102–C140": 1.09}, "bonded_neighbours_Å": {"H102": "C140 1.09", "C140": "H102 1.09, H142 1.09, H141 1.09, H143 1.09"}, "bader_charges_e": {"H102": -0.01, "C140": 0.02}, "homo_lumo_gap_eV": {"r²SCAN+rVV10": 9.74, "HSE06-D3(BJ)": 10.18}}]}, "structures": {"about": "Positions in Å of the reacting groups and the atoms that hold them, with the vacuum along +z. The slab is periodic in its plane, so two bonded atoms may be printed a cell apart. The minima and saddles are r²SCAN+rVV10's.", "the path's start": "Si74 1.19 10.63 12.35; O98 1.33 11.43 13.76; H102 1.24 10.98 14.61; Hf113 -0.45 10.24 17.18; C114 -1.54 8.24 16.18; C115 -0.83 7.72 17.29; C116 -1.43 7.06 18.48; C117 0.55 7.91 17.02; C118 0.69 8.50 15.74; C119 -0.60 8.70 15.21; H120 -2.62 8.25 16.07; H121 -0.73 7.01 19.31; H122 -1.73 6.04 18.24; H123 -2.32 7.59 18.83; H124 1.36 7.64 17.69; H125 1.62 8.72 15.25; H126 -0.85 9.11 14.25; C127 -2.56 11.57 17.49; C128 -1.51 12.48 17.79; C129 -1.23 13.10 19.12; C130 -0.78 12.69 16.60; C131 -1.39 11.93 15.56; C132 -2.50 11.25 16.12; H133 -3.28 11.20 18.20; H134 -1.88 13.97 19.28; H135 -0.20 13.45 19.18; H136 -1.40 12.39 19.92; H137 0.09 13.32 16.49; H138 -1.04 11.86 14.54; H139 -3.17 10.58 15.59; C140 1.68 11.03 17.05; H141 1.71 11.82 17.81; H142 2.35 10.24 17.40; H143 2.15 11.47 16.17; C144 0.18 9.50 20.24; O145 -0.36 10.10 19.11; H146 0.76 10.23 20.82; H147 0.85 8.67 19.99; H148 -0.61 9.11 20.89", "the saddle": "Si74 1.16 10.68 12.46; O98 1.21 11.46 13.84; H102 1.56 11.23 15.06; Hf113 0.09 10.38 16.84; C114 -1.19 8.32 16.28; C115 -0.32 7.92 17.32; C116 -0.74 7.43 18.66; C117 1.00 8.03 16.83; C118 0.95 8.47 15.49; C119 -0.40 8.66 15.14; H120 -2.26 8.34 16.33; H121 -0.03 7.70 19.44; H122 -0.82 6.33 18.65; H123 -1.72 7.82 18.94; H124 1.90 7.80 17.38; H125 1.80 8.65 14.84; H126 -0.79 8.99 14.18; C127 -2.04 11.42 17.62; C128 -1.07 12.43 17.82; C129 -0.65 13.01 19.12; C130 -0.57 12.79 16.54; C131 -1.27 12.03 15.56; C132 -2.19 11.20 16.22; H133 -2.59 10.92 18.40; H134 -1.31 13.84 19.40; H135 0.37 13.40 19.08; H136 -0.70 12.26 19.91; H137 0.20 13.52 16.34; H138 -1.08 12.06 14.50; H139 -2.87 10.51 15.74; C140 2.23 11.25 16.23; H141 2.07 12.02 17.00; H142 2.67 10.36 16.69; H143 3.03 11.64 15.61; C144 1.64 9.91 19.59; O145 0.71 10.41 18.69; H146 2.56 10.50 19.55; H147 1.90 8.86 19.39; H148 1.25 9.98 20.62", "the path's end": "Si74 1.21 10.57 12.46; O98 1.34 11.07 13.97; H102 3.76 14.01 15.66; Hf113 1.21 10.82 15.95; C114 0.18 8.64 16.70; C115 1.28 8.86 17.58; C116 1.22 8.96 19.07; C117 2.45 8.78 16.79; C118 2.09 8.54 15.45; C119 0.68 8.46 15.40; H120 -0.86 8.62 16.99; H121 2.03 9.58 19.47; H122 1.32 7.97 19.52; H123 0.27 9.38 19.41; H124 3.46 8.90 17.16; H125 2.78 8.47 14.63; H126 0.08 8.31 14.51; C127 -0.79 11.40 17.43; C128 0.20 12.36 17.75; C129 0.83 12.60 19.08; C130 0.41 13.15 16.59; C131 -0.43 12.68 15.57; C132 -1.17 11.58 16.07; H133 -1.19 10.67 18.11; H134 0.32 13.41 19.61; H135 1.88 12.89 18.98; H136 0.78 11.71 19.72; H137 1.11 13.97 16.52; H138 -0.40 13.02 14.55; H139 -1.88 10.98 15.52; C140 4.34 14.91 15.45; H141 3.88 15.77 15.93; H142 5.35 14.77 15.83; H143 4.39 15.08 14.38; C144 4.00 11.60 17.31; O145 2.98 11.62 16.34; H146 4.39 12.62 17.47; H147 4.83 10.97 16.99; H148 3.63 11.23 18.27"}, "notes_on_the_results": {"doubts": ["The path's start lies 0.44 eV above the adsorbed complex. No path up to it was converged, so a higher saddle may lie there. Or a much easier way may start from that complex."]}, "run_times": ["search for the step's paths with the learned potential PET-MAD and D3(BJ) (148 atoms): 3,777 s on 16 vCPUs (Intel Xeon).", "first guesses at the step's saddles with the learned potential PET-MAD and D3(BJ) (148 atoms): 516 s on 16 vCPUs (AMD EPYC).", "searches for saddles and their ends with a learned potential, and not DFT, 3 runs (148 atoms): 59 to 248 s each on one shared H100.", "turning groups about their bonds, with no energies: 3 s on 4 vCPUs (Intel Xeon).", "relaxations with a learned potential, and not DFT, 2 runs (143 to 148 atoms): 22 to 39 s each on one shared H100.", "checks of the proposed structures with the learned potential PET-MAD and D3(BJ), 2 runs (148 atoms): 125 to 1,626 s each on 8 vCPUs (AMD EPYC).", "r²SCAN+rVV10 relaxation in our DFT code, with the learned potential PET-MAD choosing the steps, 11 runs (112 to 148 atoms): 40 to 143 s each on 16 vCPUs (AMD EPYC, Intel Xeon).", "r²SCAN+rVV10 single point in our DFT code, with a search for lower electronic states, 14 runs (112 to 148 atoms): 43 to 290 s each on 16 vCPUs (AMD EPYC, Intel Xeon).", "r²SCAN+rVV10 relaxation of a molecule in our DFT code, with the learned potential PET-MAD choosing the steps (36 atoms): 151 s on 16 vCPUs (AMD EPYC).", "r²SCAN+rVV10 single point of a molecule in our DFT code, with a search for lower electronic states (36 atoms): 60 s on 16 vCPUs (AMD EPYC).", "r²SCAN+rVV10 search for saddles and their ends in our DFT code, with the learned potential PET-MAD choosing the steps (148 atoms): 12,108 s on 16 vCPUs (AMD EPYC).", "search for the lowest product with the learned potential PET-MAD and D3(BJ) (148 atoms): 984 s on 16 vCPUs (AMD EPYC).", "r²SCAN+rVV10 relaxation of a molecule in our DFT code, with the learned potential PET-MAD choosing the steps, 2 runs (5 atoms): 21 to 30 s each on 8 vCPUs (AMD EPYC, Intel Xeon).", "r²SCAN+rVV10 single point of a molecule in our DFT code, with a search for lower electronic states, 2 runs (5 atoms): 20 to 28 s each on 8 vCPUs (AMD EPYC, Intel Xeon).", "rev-vdW-DF2 single point in our DFT code, with a search for lower electronic states, 2 runs (112 to 143 atoms): 34 to 76 s each on 16 vCPUs (AMD EPYC).", "RPBE single point in our DFT code, with a search for lower electronic states, 2 runs (112 to 143 atoms): 29 to 55 s each on 16 vCPUs (AMD EPYC).", "HSE06-D3(BJ) single point in our DFT code, with a search for lower electronic states, 2 runs (112 to 143 atoms): 18 s each on one H200.", "ωB97M-V single point in our DFT code, with a search for lower electronic states, 2 runs (112 to 143 atoms): 29 to 44 s each on one H200.", "rev-vdW-DF2 single point of a molecule in our DFT code, with a search for lower electronic states (36 atoms): 38 s on 16 vCPUs (AMD EPYC).", "RPBE single point of a molecule in our DFT code, with a search for lower electronic states (36 atoms): 26 s on 16 vCPUs (AMD EPYC).", "HSE06-D3(BJ) single point of a molecule in our DFT code, with a search for lower electronic states (36 atoms): 12 s on one H200.", "ωB97M-V single point of a molecule in our DFT code, with a search for lower electronic states (36 atoms): 20 s on one H200.", "rev-vdW-DF2 single point of a molecule in our DFT code, with a search for lower electronic states (5 atoms): 16 s on 8 vCPUs (Intel Xeon).", "RPBE single point of a molecule in our DFT code, with a search for lower electronic states (5 atoms): 9 s on 8 vCPUs (Intel Xeon).", "HSE06-D3(BJ) single point of a molecule in our DFT code, with a search for lower electronic states (5 atoms): 15 s on 8 vCPUs (Intel Xeon).", "ωB97M-V single point of a molecule in our DFT code, with a search for lower electronic states (5 atoms): 34 s on 8 vCPUs (AMD EPYC).", "rev-vdW-DF2 single points on 4 structures in our DFT code, with a search for lower electronic states (148 atoms): 358 s on 16 vCPUs (Intel Xeon).", "RPBE single points on 4 structures in our DFT code, with a search for lower electronic states (148 atoms): 141 s on 16 vCPUs (AMD EPYC).", "HSE06-D3(BJ) single points on 4 structures in our DFT code, with a search for lower electronic states (148 atoms): 1,136 s on 16 vCPUs (AMD EPYC).", "a run of our DFT code that needed more memory (143 atoms): 476 s on 16 vCPUs (AMD EPYC).", "ωB97M-V single points on 4 structures in our DFT code, with a search for lower electronic states (148 atoms): 115 s on one H100.", "r²SCAN+rVV10 force constants by finite differences in our DFT code, 6 runs (36 to 148 atoms): 118 to 754 s each on 16 vCPUs (AMD EPYC).", "r²SCAN+rVV10 force constants by finite differences in our DFT code (5 atoms): 96 s on 8 vCPUs (Intel Xeon)."]}